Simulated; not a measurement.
{"formula": "Fe3SnGe", "space_group": "R-3m", "property": "shifts of the vibrations at Γ with pressure", "method": {"name": "harmonic modes at Γ, from force constants by displacements in r²SCAN, in cells with 2% less and more volume, with the shape and atoms relaxed, in the same magnetic order", "program": "The DFT code, with our own scripts for the modes and their slopes", "known_error": "In our only test on a metal, Sb, the slope was nearly twice the measured one, while in 14 insulators without moments, half of 62 measured slopes, all under 10 cm⁻¹ per GPa, were met within 0.4."}, "notes": ["A Grüneisen parameter is −d ln ν/d ln V, and a slope is that times the frequency over the bulk modulus, both at zero pressure and 0 K.", "In our tests, two codes' Grüneisen parameters differed by up to 0.15 for lines above 170 cm⁻¹, and mostly by up to 0.4 for those from 90 to 150, and none under 90 was compared. For a line near 90 cm⁻¹ that pressure softens fast, they were −5.9 and −4.4.", "In our tests on 20 non-magnetic metals in r²SCAN, 1.5 times the k-points along each axis changed the highest line's Grüneisen parameter by 3% or less in 18, and by 10 and 14% in the other two.", "The k-points can move a metal's low modes far: in our tests a denser mesh raised one by half in one metal, and made a large imaginary one real in another.", "The values leave out spin–orbit coupling.", "The remaining notes are on the crystal's structure and ground state.", "r²SCAN puts the magnetic metals Cr, Fe and Co too low in energy beside many of their compounds, so one that has been made can seem unstable, most of all where that element is among its competing phases. r²SCAN puts grey tin, the reference for Sn, about 0.1 eV per atom too far below white tin, the metal (against the real difference in Mehl et al., arXiv:2010.07168). So a metal's formation energy can be about 0.1 eV too high for each Sn atom, as our fit to measured intermetallics also finds, with a wide scatter. That changes its energy above the hull only where elemental Sn is a competing phase.", "r²SCAN can give a metal moments that are too large, or that the real one lacks, and can choose the wrong order."], "caution": "Some of these results are doubtful; see the notes after them.", "structure": {"cell": {"a": 5.101, "c": 20.355}, "sites": [["Fe", "18h", 0.1634, 0.8366, 0.4462], ["Sn", "6c", 0, 0, 0.3317], ["Ge", "6c", 0, 0, 0.116]], "relaxed_in": "r²SCAN", "starting_structure": "a calculated one, made by putting other elements into a structure from the Materials Project or the Crystallography Open Database and relaxing it with the learned potential PET-OMat"}, "values": {"highest_mode_slope_cm-1_per_GPa": 5.1, "highest_mode_gruneisen_parameter": 1.79, "least_gruneisen_parameter_of_modes_from_50_cm-1": null, "modes": [{"frequency_cm-1": 80, "symmetry": "Eg", "allowed_in": "Raman", "gruneisen_parameter": 6.7, "slope_cm-1_per_GPa": 5.4, "kinetic_energy_and_motion": "Fe 68%, Ge 31%"}, {"frequency_cm-1": 97, "symmetry": "Eu", "allowed_in": "infrared", "gruneisen_parameter": 1.5, "slope_cm-1_per_GPa": 1.4, "kinetic_energy_and_motion": "Sn 65%, Fe 19%, Ge 16%"}, {"frequency_cm-1": 126, "symmetry": "A1g", "allowed_in": "Raman", "gruneisen_parameter": 0.4, "slope_cm-1_per_GPa": 0.6, "kinetic_energy_and_motion": "Ge 88%"}, {"frequency_cm-1": 151, "symmetry": "A1g", "allowed_in": "Raman", "gruneisen_parameter": 1.6, "slope_cm-1_per_GPa": 2.5, "kinetic_energy_and_motion": "Sn 92%"}, {"frequency_cm-1": 154, "symmetry": "A2u", "allowed_in": "infrared", "gruneisen_parameter": 1.4, "slope_cm-1_per_GPa": 2.2, "kinetic_energy_and_motion": "Ge 73%, Sn 21%"}, {"frequency_cm-1": 158, "symmetry": "Eg", "allowed_in": "Raman", "gruneisen_parameter": 1.5, "slope_cm-1_per_GPa": 2.3, "kinetic_energy_and_motion": "Sn 70%, Fe 25%"}, {"frequency_cm-1": 163, "symmetry": "Eg", "allowed_in": "Raman", "gruneisen_parameter": 1.8, "slope_cm-1_per_GPa": 3.0, "kinetic_energy_and_motion": "Fe 68%, Ge 29%"}, {"frequency_cm-1": 181, "symmetry": "Eu", "allowed_in": "infrared", "gruneisen_parameter": 2.17, "slope_cm-1_per_GPa": 4.0, "kinetic_energy_and_motion": "Fe 69%, Ge 30%"}, {"frequency_cm-1": 185, "symmetry": "A2g", "allowed_in": "neither Raman nor infrared", "gruneisen_parameter": null, "slope_cm-1_per_GPa": null, "kinetic_energy_and_motion": "Fe 100%; stretches Fe–Ge"}, {"frequency_cm-1": 201, "symmetry": "Eg", "allowed_in": "Raman", "gruneisen_parameter": 2.32, "slope_cm-1_per_GPa": 4.7, "kinetic_energy_and_motion": "Fe 73%, Sn 26%"}, {"frequency_cm-1": 205, "symmetry": "A1u", "allowed_in": "neither Raman nor infrared", "gruneisen_parameter": 1.62, "slope_cm-1_per_GPa": 3.4, "kinetic_energy_and_motion": "Fe 100%; stretches Fe–Ge"}, {"frequency_cm-1": 207, "symmetry": "Eu", "allowed_in": "infrared", "gruneisen_parameter": 1.84, "slope_cm-1_per_GPa": 3.9, "kinetic_energy_and_motion": "Fe 94%"}, {"frequency_cm-1": 213, "symmetry": "A2u", "allowed_in": "infrared", "gruneisen_parameter": 2.09, "slope_cm-1_per_GPa": 4.5, "kinetic_energy_and_motion": "Fe 51%, Sn 45%"}, {"frequency_cm-1": 232, "symmetry": "A1g", "allowed_in": "Raman", "gruneisen_parameter": 1.22, "slope_cm-1_per_GPa": 2.9, "kinetic_energy_and_motion": "Fe 90%"}, {"frequency_cm-1": 273, "symmetry": "A1g", "allowed_in": "Raman", "gruneisen_parameter": 2.45, "slope_cm-1_per_GPa": 6.7, "kinetic_energy_and_motion": "Fe 92%"}, {"frequency_cm-1": 274, "symmetry": "A2u", "allowed_in": "infrared", "gruneisen_parameter": 1.73, "slope_cm-1_per_GPa": 4.8, "kinetic_energy_and_motion": "Fe 96%"}, {"frequency_cm-1": 277, "symmetry": "Eu", "allowed_in": "infrared", "gruneisen_parameter": 1.82, "slope_cm-1_per_GPa": 5.1, "kinetic_energy_and_motion": "Fe 72%, Ge 28%; stretches Fe–Ge"}, {"frequency_cm-1": 280, "symmetry": "Eg", "allowed_in": "Raman", "gruneisen_parameter": 1.79, "slope_cm-1_per_GPa": 5.1, "kinetic_energy_and_motion": "Fe 66%, Ge 34%; stretches Fe–Ge"}], "bulk_modulus_GPa": 99, "percent_change_of_axes_for_1_percent_of_volume": {"a": 0.29, "c": 0.42}}, "ground_state": {"method": "r²SCAN", "program": "dft", "energy_above_hull_meV_per_atom": 66, "magnetic_order": "ferromagnetic"}, "notes_on_the_results": {"notes": ["The line at 185 cm⁻¹ moves too unevenly on the two sides to have a single slope. Squeezing and stretching give Grüneisen parameters of −2.31 and −0.91. Any other figure for such a line is the mean of the two sides', and counts as no value.", "If it's really a metal, free electrons largely hide the infrared lines.", "A separate calculation of its harmonic spectrum, by frozen waves, found no imaginary mode at its own wavevectors."]}, "run_times": {"this_property": ["r²SCAN relaxation in a fixed cell, 5 runs (10 atoms, 675 k-points, spin-polarised): from 24 s (3 steps) to 33 s (4 steps) on 16 vCPUs (AMD EPYC), summing to 2.3 min.", "r²SCAN finite-difference Γ-point phonons with their ground state, 3 runs (10 atoms, 675 k-points, spin-polarised): 6.0 to 9.7 min each on 16 vCPUs (AMD EPYC), summing to 25 min.", "Together these used 7.2 vCPU-hours."]}}